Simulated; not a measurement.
{"material": "amorphous SiO₂/largely crystalline HfO₂ with an oxide layer of 50% Ac and 50% Ce, at 3.6×10¹⁴ cations/cm²", "family": "thinner and thicker dipole layers between amorphous silica and largely crystalline hafnia", "design": {"dopant": "Ce", "codopant": "Ac", "share": 50, "cations": 4}, "added_cations_1e14_per_cm2": {"Ac": 1.81, "Ce": 1.81}, "method": "Learned potentials made this structure. NEP89 quenched the two films, and PET-MAD relaxed them, and then, with every mass set to 25 u, melted the middle of the stack at 5000 K, held it at 3200 K for 4.5 ps, cooled it to 1400 K in 9 ps and then to 100 K, and relaxed it. r²SCAN at 500 eV (PAW, Γ point, dipole correction) then relaxed it for up to 12 steps, towards 0.12 eV/Å. Atoms tagged 0 stayed where the potentials put them, and those tagged 2 moved as one body. The undoped stacks' and crystalline oxides' values were calculated beforehand in the DFT code, with the same PAW files. A threshold shift is the vacuum step of a blank, which is the same stack with a layer of HfO₂, less this stack's. The blank's layer has as many cations as this one. What HSE06 adds to the blank is taken from a blank with eight. No cell was tested for whether bonds still join the silica to the hafnia.", "check_against_measurements": "At this dose the method failed its check. With La, Al and Y, mean shifts from the blank were 0.165 V off, where predicting no shift gives 0.166, though the three came out in the measured order. From the stack with no layer, which wasn't the check's zero, they were 0.05 V off. The measured values were interpolated or scaled from other doses, and the other elements and quantities are unchecked at this one. No measured shift was compared for Ac. No measured shift was compared for Ce.", "limits": "There is no silicon channel, gate metal or fixed charge, and the layer was put at the interface by hand. The potentials have no explicit long-range electrostatics. PET-MAD's energies favour large dipoles more than r²SCAN's do, so it probably exaggerates differences between layers. The slab's free faces can set its gap. The melt's height is fixed by an assumed volume for each oxide, which the added thickness mostly repeats.", "note": "This is one small glass. Its step scatters from glass to glass by 0.6 to 1.2 V, depending on the layer, so only the mean of many is a prediction. A state's shares are as the DFT code divides it among the atoms, and another division would give other shares.", "zero_of_the_shifts": "The blank only adds HfO₂ to HfO₂, which should shift nothing, yet its vacuum step lies 0.21 ± 0.05 V from that of the stack with no layer, for an unknown cause. So the zero of these shifts is unsure by about that much, and those from the blank were mostly more negative than the measured ones.", "threshold_shift_of_all_cells_V": {"mean": -0.385, "standard_error": 0.079, "cells": 124, "mean_from_the_stack_with_no_layer": -0.179}, "r2SCAN": {"vacuum_step_hafnia_less_silica_eV": -1.753, "slab_gap_eV": 1.2, "highest_filled_state_shares": {"O": 0.94, "Si": 0.0, "Hf": 0.04, "Ce": 0.0, "Ac": 0.02}, "lowest_empty_state_shares": {"O": 0.04, "Si": 0.0, "Hf": 0.0, "Ce": 0.96, "Ac": 0.0}, "threshold_shift_V": 0.795, "largest_force_left_eV_per_angstrom": 1.749, "dopants": {"Ac": {"effective_coordination_number": 5.59, "oxygen_bond_angstrom": 2.53, "share_of_its_oxygens_on_Si": 0.31, "share_of_its_oxygens_on_Hf": 0.69}, "Ce": {"effective_coordination_number": 5.0, "oxygen_bond_angstrom": 2.255, "share_of_its_oxygens_on_Si": 0.3, "share_of_its_oxygens_on_Hf": 0.8}}, "Si_O_Si_bridges": 44, "oxygens_on_one_Si": 8, "O_O_bonds": 0}, "structure_from_the_learned_potentials": {"cell_angstrom": [10.5, 10.5, 28.0], "elements": "O O O Si O O Si Si O O O O O O Si O O Si Si O O O Si O O Si Si Si Si O O O Si Si O O O O O O O O O Si O Si O O O O O O Si Si Si O Si O Si O Si O O Si O Si Si O O O O O O O Hf O O O Hf O O O Hf O O O O Hf Hf Hf O Hf Hf Hf O Hf Hf O Hf O Hf Hf O O O Hf Hf O O O O O Hf O O O Hf O O O Hf Hf O Hf O Hf Hf O O O O O O O O O Hf O O O O O O O Ce O Ce Ac O O O O Ac O O", "tags": "00101011101100111000011000001111010101111000110011001100011111110000110021212221121112122211212111211121221221111212221222212111111222112222121211111111111", "positions_angstrom": [[1.993, 1.491, 8.932], [4.124, 2.274, 7.536], [10.093, 8.74, 13.031], [9.264, 4.665, 6.011], [8.925, 9.339, 10.447], [5.684, 2.677, 5.504], [4.829, 8.906, 9.23], [4.009, 4.027, 11.248], [8.021, 1.259, 10.137], [8.797, 4.752, 7.566], [7.534, 8.776, 12.538], [0.599, 5.661, 9.564], [2.145, 7.383, 7.996], [10.11, 0.345, 8.688], [5.867, 6.092, 9.824], [1.848, 10.1, 11.753], [3.485, 3.352, 9.885], [0.971, 0.713, 7.925], [4.201, 2.12, 5.93], [4.209, 0.537, 5.568], [8.827, 8.846, 6.021], [4.911, 3.063, 12.188], [8.653, 10.492, 9.316], [0.707, 1.694, 6.642], [6.186, 9.282, 6.0], [2.077, 8.446, 6.763], [9.853, 7.606, 6.331], [4.667, 9.713, 6.388], [5.229, 1.654, 12.993], [3.981, 0.63, 12.939], [6.714, 6.882, 10.977], [6.648, 4.868, 9.061], [0.854, 7.152, 8.96], [10.016, 4.84, 10.501], [7.365, 2.613, 7.635], [4.751, 5.379, 10.785], [4.688, 10.034, 7.977], [2.418, 7.544, 12.1], [9.212, 5.822, 11.458], [0.922, 8.259, 10.119], [5.828, 9.124, 16.305], [10.065, 7.369, 7.957], [2.804, 2.816, 5.357], [7.881, 3.848, 8.553], [3.422, 8.928, 10.002], [7.903, 1.546, 11.77], [1.689, 9.894, 7.368], [1.978, 3.761, 7.634], [0.403, 3.865, 11.448], [5.228, 7.301, 8.881], [3.549, 8.567, 6.088], [7.71, 10.076, 8.024], [2.368, 0.66, 12.833], [1.503, 3.622, 12.569], [2.926, 2.761, 8.503], [8.186, 3.61, 5.338], [1.425, 3.113, 6.248], [5.946, 9.307, 10.349], [8.972, 9.436, 12.093], [8.996, 0.528, 12.44], [6.266, 8.34, 11.64], [8.012, 3.028, 12.332], [6.438, 0.964, 12.206], [2.186, 8.714, 11.016], [9.304, 6.249, 5.595], [7.235, 2.443, 6.013], [7.643, 9.903, 6.414], [7.726, 0.898, 5.722], [8.98, 3.771, 9.755], [2.828, 4.583, 12.256], [0.268, 4.088, 5.678], [0.856, 7.983, 5.779], [8.257, 4.856, 22.609], [2.178, 8.273, 18.252], [1.713, 3.104, 22.233], [7.254, 6.879, 17.358], [8.255, 1.357, 22.605], [0.242, 10.105, 20.848], [9.628, 8.354, 21.134], [6.848, 1.158, 17.706], [4.716, 6.702, 16.646], [0.24, 3.106, 20.846], [8.573, 5.238, 17.611], [4.953, 8.198, 18.889], [9.904, 5.144, 19.067], [2.964, 10.112, 20.65], [3.091, 8.263, 15.144], [1.714, 10.105, 22.236], [1.714, 6.603, 22.229], [6.964, 6.604, 22.237], [3.668, 0.139, 16.677], [6.51, 2.984, 18.766], [4.38, 8.356, 21.132], [5.152, 1.619, 16.473], [3.008, 8.356, 22.602], [9.223, 1.49, 17.128], [5.448, 6.284, 18.431], [1.064, 6.469, 14.762], [6.961, 3.104, 22.234], [4.233, 4.78, 19.052], [6.548, 7.442, 15.49], [0.642, 4.803, 15.792], [0.565, 1.355, 22.662], [1.744, 4.877, 17.674], [3.008, 4.854, 22.6], [9.628, 1.355, 21.134], [1.078, 10.039, 18.791], [5.817, 8.358, 22.662], [5.49, 3.103, 20.844], [5.877, 6.137, 14.181], [6.937, 4.971, 18.933], [8.443, 7.43, 14.931], [1.871, 1.139, 16.127], [2.966, 6.606, 20.646], [0.786, 10.084, 16.825], [5.492, 6.606, 20.847], [4.375, 1.354, 21.134], [0.567, 4.857, 22.659], [10.137, 8.408, 19.066], [8.216, 10.105, 20.651], [6.963, 10.105, 22.234], [9.626, 4.855, 21.134], [8.258, 8.355, 22.607], [2.972, 3.154, 18.425], [0.567, 8.352, 22.66], [3.862, 8.634, 16.932], [0.88, 6.611, 18.638], [0.305, 2.439, 16.33], [1.072, 3.854, 14.089], [5.567, 1.887, 14.57], [8.352, 3.202, 17.774], [8.214, 6.605, 20.651], [0.242, 6.604, 20.84], [5.816, 4.854, 22.659], [4.591, 1.894, 18.91], [8.73, 10.218, 16.383], [4.379, 4.854, 21.13], [5.814, 1.354, 22.66], [2.961, 3.1, 20.647], [3.007, 1.356, 22.61], [1.88, 1.413, 18.478], [8.212, 3.108, 20.65], [3.242, 2.651, 16.476], [5.494, 10.106, 20.841], [10.404, 8.301, 15.085], [9.757, 0.84, 18.906], [3.6, 6.879, 13.642], [7.538, 9.372, 18.229], [5.67, 3.449, 17.072], [5.012, 8.17, 12.633], [9.152, 4.704, 15.702], [10.265, 6.606, 17.024], [8.005, 5.138, 13.246], [1.704, 0.44, 14.289], [2.016, 2.131, 12.301]]}, "structure_after_r2SCAN": {"cell_angstrom": [10.5, 10.5, 28.0], "elements": "O O O Si O O Si Si O O O O O O Si O O Si Si O O O Si O O Si Si Si Si O O O Si Si O O O O O O O O O Si O Si O O O O O O Si Si Si O Si O Si O Si O O Si O Si Si O O O O O O O Hf O O O Hf O O O Hf O O O O Hf Hf Hf O Hf Hf Hf O Hf Hf O Hf O Hf Hf O O O Hf Hf O O O O O Hf O O O Hf O O O Hf Hf O Hf O Hf Hf O O O O O O O O O Hf O O O O O O O Ce O Ce Ac O O O O Ac O O", "tags": "00101011101100111000011000001111010101111000110011001100011111110000110021212221121112122211212111211121221221111212221222212111111222112222121211111111111", "positions_angstrom": [[1.993, 1.491, 8.932], [4.124, 2.274, 7.536], [10.181, 8.713, 12.738], [9.264, 4.665, 6.011], [8.826, 9.326, 10.376], [5.684, 2.677, 5.504], [4.836, 8.931, 9.201], [3.974, 4.179, 11.119], [8.029, 1.288, 10.096], [8.797, 4.752, 7.566], [7.515, 8.812, 12.561], [0.675, 5.613, 9.499], [2.145, 7.383, 7.996], [10.11, 0.345, 8.688], [5.86, 6.179, 9.769], [1.746, 10.188, 11.411], [3.494, 3.353, 9.853], [0.971, 0.713, 7.925], [4.201, 2.12, 5.93], [4.209, 0.537, 5.568], [8.827, 8.846, 6.021], [5.032, 3.326, 12.004], [8.646, 10.523, 9.28], [0.707, 1.694, 6.642], [6.186, 9.282, 6.0], [2.077, 8.446, 6.763], [9.853, 7.606, 6.331], [4.667, 9.713, 6.388], [5.138, 1.825, 12.69], [3.811, 0.991, 12.323], [6.477, 6.972, 11.076], [6.686, 4.914, 9.115], [0.854, 7.152, 8.96], [9.912, 4.998, 10.367], [7.365, 2.613, 7.635], [4.583, 5.536, 10.54], [4.688, 10.034, 7.977], [2.57, 7.704, 12.134], [8.868, 6.136, 10.845], [0.908, 8.18, 10.167], [5.508, 9.399, 15.858], [10.065, 7.369, 7.957], [2.804, 2.816, 5.357], [7.881, 3.848, 8.553], [3.411, 8.842, 9.911], [7.895, 1.571, 11.722], [1.689, 9.894, 7.368], [1.978, 3.761, 7.634], [0.07, 4.459, 11.848], [5.365, 7.404, 8.787], [3.549, 8.567, 6.088], [7.71, 10.076, 8.024], [2.2, 0.9, 12.348], [1.41, 3.737, 12.47], [2.926, 2.761, 8.503], [8.186, 3.61, 5.338], [1.425, 3.113, 6.248], [5.848, 9.4, 10.392], [8.967, 9.439, 11.989], [8.951, 0.51, 12.402], [6.162, 8.471, 11.682], [8.041, 3.032, 12.293], [6.395, 1.032, 12.093], [2.196, 8.726, 10.952], [9.304, 6.249, 5.595], [7.235, 2.443, 6.013], [7.643, 9.903, 6.414], [7.726, 0.898, 5.722], [9.053, 3.72, 9.705], [2.778, 4.629, 12.151], [0.268, 4.088, 5.678], [0.856, 7.983, 5.779], [7.996, 5.111, 22.116], [1.868, 8.56, 17.8], [1.452, 3.358, 21.74], [6.913, 7.19, 16.709], [7.994, 1.612, 22.112], [-0.02, 10.36, 20.355], [9.367, 8.609, 20.642], [6.591, 1.476, 17.375], [4.137, 6.93, 16.028], [-0.022, 3.361, 20.353], [8.31, 5.596, 17.035], [4.65, 8.361, 18.332], [9.574, 5.483, 18.556], [2.703, 10.366, 20.157], [2.459, 8.554, 14.873], [1.452, 10.359, 21.743], [1.453, 6.858, 21.736], [6.703, 6.859, 21.744], [3.302, 0.416, 16.279], [6.232, 3.361, 18.29], [4.119, 8.611, 20.639], [4.858, 1.807, 16.18], [2.747, 8.611, 22.109], [8.83, 1.774, 16.696], [5.15, 6.491, 17.706], [1.292, 6.267, 14.399], [6.699, 3.358, 21.741], [4.055, 4.985, 18.564], [6.621, 8.075, 14.638], [0.546, 4.783, 15.56], [0.304, 1.61, 22.169], [1.517, 5.059, 17.42], [2.747, 5.108, 22.107], [9.366, 1.609, 20.641], [0.748, 10.337, 18.255], [5.555, 8.613, 22.169], [5.228, 3.358, 20.351], [6.051, 6.367, 14.029], [6.696, 5.333, 18.37], [8.595, 7.719, 14.663], [1.582, 1.486, 15.602], [2.705, 6.861, 20.153], [0.477, 10.397, 16.292], [5.231, 6.861, 20.354], [4.114, 1.608, 20.641], [0.306, 5.112, 22.166], [9.841, 8.625, 18.565], [7.954, 10.36, 20.158], [6.702, 10.359, 21.741], [9.364, 5.11, 20.642], [7.997, 8.609, 22.114], [2.688, 3.379, 18.022], [0.306, 8.607, 22.167], [3.594, 8.937, 16.508], [0.664, 6.892, 18.255], [0.005, 2.715, 16.047], [1.294, 3.581, 14.07], [5.275, 1.957, 14.284], [8.03, 3.572, 17.217], [7.953, 6.859, 20.158], [-0.019, 6.859, 20.347], [5.554, 5.109, 22.166], [4.326, 2.121, 18.445], [8.295, 10.538, 15.963], [4.118, 5.109, 20.637], [5.553, 1.609, 22.167], [2.7, 3.355, 20.154], [2.745, 1.611, 22.117], [1.591, 1.66, 18.061], [7.95, 3.363, 20.157], [2.968, 2.926, 16.086], [5.233, 10.36, 20.348], [10.638, 8.372, 14.792], [9.449, 1.109, 18.436], [3.465, 6.904, 13.799], [7.203, 9.579, 17.805], [5.367, 3.711, 16.588], [5.15, 8.498, 12.93], [9.099, 4.925, 15.229], [10.242, 6.794, 16.514], [8.029, 5.297, 12.908], [1.631, 0.666, 13.832], [1.586, 2.283, 11.752]]}, "run_times": ["melt and quench of 2 cells with the learned potential PET-MAD, 64 runs (155 atoms): 1,849 to 4,348 s each on 4 vCPUs (AMD EPYC, Intel Xeon).", "r²SCAN relaxation, 128 runs (155 atoms): 403 to 8,822 s each on 16 vCPUs (AMD EPYC, Intel Xeon).", "HSE06 single point, 4 runs (155 atoms): 722 to 1,228 s each on 16 vCPUs (AMD EPYC, Intel Xeon)."]}